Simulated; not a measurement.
{"formula": "WCo3", "space_group": "I4/mmm", "property": "orbital make-up of the electronic states", "method": {"name": "r²SCAN, with Löwdin's projections of the states", "program": "our DFT code", "known_error": "In our tests on 61 crystals, our DFT code and VASP agreed within 0.05 eV on a centre and 1 point on a share nine times in ten, but another choice of orbitals often changes a share by 10 to 60% of itself, and typically moves a centre by 0.1 eV, or by 0.3 for an early metal's d and 0.7 for a metal's p."}, "notes": ["Our DFT code projects the states on free atoms' orbitals, made orthogonal by Löwdin's method, and our own script averages over energy, so counts and shares are approximate.", "A shell's centre is the mean energy of the middle 80% of its filled states, over all its element's atoms, and its marks are the means around their 10% and 90% points. Its count includes its share of the bonds, so a formally empty shell has one too.", "Energies are from the Fermi level, and states are counted down to −12 eV, or −17 for W 5d. A shell may have gaps between its marks, so its centre is a mean and needn't be a level. Weight in a distant band can pull a mark far out, and the centre too.", "Densities of states are of both spins, and are converged to about 5%, except beside narrow peaks and in dips. Those at the Fermi level are averaged over about 0.1 eV, so beside a steep edge they take in its tail.", "The rest of the states lies in shells that aren't named, such as most elements' outer s, or in no orbital, as between the atoms. Most metals' empty p shells aren't projected on, so their neighbours' counts and shares take in part of that weight.", "These states are calculated without spin–orbit coupling, which would split W 5d.", "The remaining notes are on the crystal's structure and ground state.", "r²SCAN puts the magnetic metals Cr, Fe and Co too low in energy beside many of their compounds, so one that has been made can seem unstable, most of all where that element is among its competing phases.", "r²SCAN can give a metal moments that are too large, or that the real one lacks, and can choose the wrong order."], "values": {"filled_shells": {"W 5d": {"electrons_per_atom": 5.0, "centre_eV": -3.64, "lower_mark_eV": -5.6, "upper_mark_eV": -1.3}, "Co 3d": {"electrons_per_atom": 7.8, "centre_eV": -2.27, "lower_mark_eV": -4.5, "upper_mark_eV": -0.7}}, "states_at_the_fermi_level_per_eV_per_atom": 0.53, "mean_states_per_eV_per_atom_in_ranges_from_the_fermi_level": {"−1.5 to 0 eV": 1.46, "−0.3 to 0 eV": 0.58, "0 to 0.3 eV": 0.49, "0 to 1.5 eV": 0.97}, "shares_at_the_fermi_level_percent": {"Co 3d": 73, "W 5d": 17, "the rest": 11}, "states_at_the_fermi_level_per_eV_per_atom_of_its_element": {"W 5d": 0.36, "Co 3d": 0.51}}, "structure": {"cell": {"a": 3.592, "c": 14.222}, "sites": [["W", "4e", 0, 0, 0.1262], ["Co", "4c", 0, 0.5, 0], ["Co", "4d", 0, 0.5, 0.25], ["Co", "4e", 0, 0, 0.3779]], "relaxed_in": "r²SCAN", "starting_structure": "a calculated one from the Alexandria database"}, "ground_state": {"method": "r²SCAN", "program": "our DFT code", "energy_above_hull_meV_per_atom": 140, "magnetic_order": "antiferromagnetic"}, "notes_on_the_results": {"notes": ["Within 1.5 eV of the Fermi level the density of states, per eV and atom and averaged over about 0.1 eV, is highest (1.95) at −1.35 eV. Within 1.5 eV of the Fermi level it is lowest (0.45) at +0.30 eV.", "The remaining notes are on the crystal's structure and ground state.", "Another structure of this formula, a measured one (COD 1524836) in space group P6_3/mmc, lies 52 meV per atom below the crystal."]}, "run_times": {"this_property": ["Our DFT code, r²SCAN single point with density of states (16 atoms, 300 k-points, 1,620-point k-mesh for the density of states, spin-polarised): 1.7 min on 16 vCPUs (AMD EPYC)."]}}